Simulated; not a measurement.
{"formula": "Cd2GeP4", "space_group": "Pnma", "property": "point defect", "of": {"defect": "N on P's site", "site": ["P", "4c", 0.0959, 0.25, 0.4168]}, "method": {"name": "r²SCAN supercell at one k-point, searched from several starting structures in PBEsol, corrected for its size, and set against HSE06's band edges", "program": "VASP 6.6.1, with our DFT code for the band edges and the permittivity, and pydefect 0.10.1 for the correction"}, "notes": ["N₂ is taken as no richer than at 1000 K and 1 bar, and all else is at 0 K.", "An electron that might trap itself beside it wasn't sought. Only the nearest neighbours are listed, so longer bonds may be left out."], "caution": "Some of these results are doubtful; see the notes after them.", "structure": {"cell": {"a": 7.056, "b": 7.043, "c": 12.35}, "sites": [["Cd", "8d", 0.0914, 0.0185, 0.1331], ["Ge", "4c", 0.418, 0.25, 0.9206], ["P", "4c", 0.0959, 0.25, 0.4168], ["P", "4c", 0.0992, 0.25, 0.9621], ["P", "8d", 0.0433, 0.5151, 0.6708]], "relaxed_in": "r²SCAN", "starting_structure": "a guess, made by putting other elements into another crystal's structure, and relaxing or resizing it with learned potentials"}, "values": {"host_band_gap_eV": 1.26, "stable_charges": [0], "transition_levels": [], "formation_energy_with_fermi_level_at_valence_band_top_eV": {"0": 1.93, "-2": 4.89}, "formation_energy_with_fermi_level_in_mid_gap_eV": 1.93, "growth_for_these_energies": {"favours_the_defect": "most", "chemical_potentials_from_elements_at_0_K_eV": {"N": -1.03, "P": -0.27}, "in_equilibrium_with": ["the phases into which the crystal would decompose, in its place", "N₂ gas at 1000 K and 1 bar", "solid CdP₂ from the Materials Project", "solid Cd₃P₂ from the Materials Project"]}}, "ground_state": {"method": "r²SCAN", "program": "our DFT code", "energy_above_hull_meV_per_atom": 31, "magnetic_order": "none"}, "notes_on_the_results": {"notes": ["Charges from +2 to −2 were calculated, in a supercell of 56 atoms whose images lie 10.0 Å apart. There, at one mean-value k-point, away from Γ, VASP relaxed 20 defect structures with PBEsol, and then, with r²SCAN, the best at each charge that the defect held. A relaxation stops, often at its first step in the second functional, once it is predicted to gain under 4 meV more in the first or 8 meV in the second, and that gain is counted. One that runs out of steps may have up to 50 meV left. The size correction (after Kumagai and Oba) uses a static permittivity of 13.5 to 15.4 by axis. Of three sites it is on the one that is lowest at a charge of 0, by 0.12 and 0.29 eV in PBEsol. Its other charges were started only there, and on another site its levels may differ.", "Aligned by the mean electrostatic potential, HSE06's valence-band top lies 0.24 eV below r²SCAN's, and its conduction-band bottom 0.16 eV above r²SCAN's, whose gap is 0.87 eV with the supercell's settings. Unless it is said below, a deep level stays put while those edges move, so its depth changes by that edge's shift.", "The defect is neutral at every Fermi level, with no level in the gap. No negative state was found to be stable in the gap (though the crossing (0/−2) lies only 0.22 eV inside the conduction band).", "At a charge of 0, it has 2 P at 1.78 Å and 1 Ge at 1.99 Å, where P had 2 P at 2.21 Å and 1 Ge at 2.37 Å, and lies 0.5 Å off the site.", "At a charge of −2 it or the atoms near it can rearrange, but the best such structure that was found misses being stable by 0.43 eV where it comes nearest: it has 2 P at 1.68 Å, where P had 2 P at 2.21 Å and 1 Ge at 2.37 Å (of which 1 Ge is now 3.80 Å away), and lies 0.4 Å off the site, and one Ge atom has moved 1.3 Å away from the defect's site.", "These energies put the crystal 31 meV per atom above its competing phases of other formulas, so it is taken as level with them, which narrows the chemical potentials' range or fixes them.", "With the Fermi level at the valence-band top, the formation energy is 4.24 eV at a charge of +1 and 4.23 eV at −1. By these runs those charges are never stable, and in a larger cell the defect may not keep them.", "The remaining notes are on the crystal's structure and ground state.", "At its size, the gap in r²SCAN is typically 20 to 40% too narrow, by our tests, and can be under half the real one."], "on_the_method": {"known_error": "This sort of defect wasn't checked systematically, but donors' levels deeper than 0.1 eV were 0.4 eV from measured ones on average, and anion vacancies' 0.6 eV; formation energies were 0.5 eV off for Schottky and Frenkel pairs, nearly all in halides, and a like calculation of neutral oxygen vacancies was 0.8 eV off."}}, "run_times": {"this_property": ["Our DFT code, r²SCAN single point (28 atoms, 18 k-points): 19 s on 4 vCPUs (AMD EPYC).", "Our DFT code, HSE06 single point with band energies (28 atoms, 24 k-points, bands at 6 k-points): 4.4 min on 32 vCPUs (AMD EPYC).", "Our DFT code, r²SCAN single point with band energies (28 atoms, 32 k-points, bands at 4 k-points): 36 s on 4 vCPUs (AMD EPYC).", "Our DFT code, r²SCAN DFPT Γ-point phonons, permittivity and Born charges with their ground state (28 atoms, 48 k-points, 320-point k-mesh for the density and further k-points of its own for the field's response): 7.6 min on 16 vCPUs (AMD EPYC).", "pydefect, finite-size charge corrections, 18 runs: 2 s each on 4 vCPUs (Intel Xeon), summing to 36 s.", "Its runs, timed or not, include those on the perfect crystal, and any on an element, but not those behind its hull of competing phases."]}}